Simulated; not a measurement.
{"formula": "CdInSbS", "space_group": "R3m", "property": "shifts of the vibrations at Γ with pressure", "method": {"name": "harmonic modes at Γ, from force constants by displacements in r²SCAN+rVV10, in cells with 2% less and more volume, with the shape and atoms relaxed", "program": "The DFT code, with our own scripts for the modes and their slopes", "known_error": "In our only test on a metal, Sb, the slope was nearly twice the measured one, while in 14 insulators without moments, half of 62 measured slopes, all under 10 cm⁻¹ per GPa, were met within 0.4."}, "notes": ["A Grüneisen parameter is −d ln ν/d ln V, and a slope is that times the frequency over the bulk modulus, both at zero pressure and 0 K.", "Under 50 cm⁻¹ neither a Grüneisen parameter nor a slope counts as a value, since a small error in the forces can change them much.", "In our tests, two codes' Grüneisen parameters differed by up to 0.15 for lines above 170 cm⁻¹, and mostly by up to 0.4 for those from 90 to 150, and none under 90 was compared. For a line near 90 cm⁻¹ that pressure softens fast, they were −5.9 and −4.4.", "In our tests on 20 non-magnetic metals in r²SCAN, 1.5 times the k-points along each axis changed the highest line's Grüneisen parameter by 3% or less in 18, and by 10 and 14% in the other two.", "The k-points can move a metal's low modes far: in our tests a denser mesh raised one by half in one metal, and made a large imaginary one real in another.", "The values leave out spin–orbit coupling."], "caution": "Some of these results are doubtful; see the notes after them.", "values": {"highest_mode_slope_cm-1_per_GPa": 6.8, "highest_mode_gruneisen_parameter": 1.25, "least_gruneisen_parameter_of_modes_from_50_cm-1": 0.7, "modes": [{"frequency_cm-1": 35, "symmetry": "E", "allowed_in": "Raman and infrared", "gruneisen_parameter": null, "slope_cm-1_per_GPa": null, "kinetic_energy_and_motion": "Cd 54%, Sb 19%, In 19%"}, {"frequency_cm-1": 130, "symmetry": "A1", "allowed_in": "Raman and infrared", "gruneisen_parameter": 0.7, "slope_cm-1_per_GPa": 1.7, "kinetic_energy_and_motion": "Cd 54%, In 39%"}, {"frequency_cm-1": 169, "symmetry": "A1", "allowed_in": "Raman and infrared", "gruneisen_parameter": 1.2, "slope_cm-1_per_GPa": 4.2, "kinetic_energy_and_motion": "Sb 67%, Cd 17%, In 15%"}, {"frequency_cm-1": 185, "symmetry": "E", "allowed_in": "Raman and infrared", "gruneisen_parameter": 2.58, "slope_cm-1_per_GPa": 9.5, "kinetic_energy_and_motion": "S 82%, Cd 17%; stretches Cd–S"}, {"frequency_cm-1": 195, "symmetry": "E", "allowed_in": "Raman and infrared", "gruneisen_parameter": 1.19, "slope_cm-1_per_GPa": 4.6, "kinetic_energy_and_motion": "In 50%, Sb 49%"}, {"frequency_cm-1": 272, "symmetry": "A1", "allowed_in": "Raman and infrared", "gruneisen_parameter": 1.25, "slope_cm-1_per_GPa": 6.8, "kinetic_energy_and_motion": "S 84%, In 15%; stretches In–S"}], "bulk_modulus_GPa": 50, "percent_change_of_axes_for_1_percent_of_volume": {"a": 0.34, "c": 0.32}}, "structure": {"cell": {"a": 4.421, "c": 21.256}, "sites": [["Cd", "3a", 0, 0, 0], ["In", "3a", 0, 0, 0.4879], ["Sb", "3a", 0, 0, 0.869], ["S", "3a", 0, 0, 0.3689]], "relaxed_in": "r²SCAN+rVV10", "starting_structure": "a guess, made by putting other elements into a structure that a learned potential had relaxed, and scaling its cell"}, "ground_state": {"method": "r²SCAN+rVV10", "program": "dft", "energy_above_hull_meV_per_atom": 70, "magnetic_order": "none"}, "notes_on_the_results": {"notes": ["If it's really a metal, free electrons largely hide the infrared lines.", "A separate calculation of its harmonic spectrum, by frozen waves, found no imaginary mode at its own wavevectors.", "The remaining notes are on the crystal's structure and ground state.", "The ground state's bands, in r²SCAN+rVV10, touch or overlap only slightly, and that functional can close a real gap."]}, "run_times": {"this_property": ["r²SCAN+rVV10 relaxation in a fixed cell, 5 runs (4 atoms, 2,048 k-points): from 8 s (1 step) to 20 s (4 steps) on 16 vCPUs, summing to 75 s.", "r²SCAN+rVV10 finite-difference Γ-point phonons with their ground state, 3 runs (4 atoms, 2,048 k-points): 99 s to 6.0 min each on 16 vCPUs, summing to 13 min.", "Together these used 3.7 vCPU-hours."]}}